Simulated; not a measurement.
{"formula": "YFe3", "space_group": "R-3m", "property": "relaxed structure and ground state", "method": {"name": "rev-vdW-DF2", "program": "VASP 6.6.1", "in_general": "The crystal is relaxed with density functional theory in VASP, a plane-wave PAW code, using rev-vdW-DF2, a nonlocal van der Waals functional, with spin. DFT starts from a learned potential's guess (PET-MAD or PET-OMat) where that lies near the starting structure, and from the starting structure too where the guess goes far. A few collinear magnetic orders are tried wherever a moment survives, and the relaxation keeps the starting symmetry unless such an order lowers it. All this is at 0 K, for perfectly ordered crystals, without zero-point energy, spin–orbit coupling or a Hubbard U. VASP gives the energies, forces and stresses, and our own optimiser moves the atoms and the cell, with the stress corrected for the finite cutoff.", "caveats": ["This functional's exchange is a GGA's, which makes a magnetic insulator's gap far too narrow, or closes it. In our test rev-vdW-DF2 gave NiCl₂ 1.0 eV, where HSE06 gave 4.2."]}, "notes": ["This functional's exchange is a GGA's, which makes a magnetic insulator's gap far too narrow, or closes it. In our test rev-vdW-DF2 gave NiCl₂ 1.0 eV, where HSE06 gave 4.2."], "structure": {"cell": {"a": 5.032, "c": 24.019}, "sites": [["Y", "3a", 0, 0, 0], ["Y", "6c", 0, 0, 0.1416], ["Fe", "3b", 0, 0, 0.5], ["Fe", "6c", 0, 0, 0.3327], ["Fe", "18h", 0.1666, 0.8334, 0.4145]], "relaxed_in": "rev-vdW-DF2", "starting_structure": "a calculated one from the Materials Project", "before_relaxation": {"space_group": "R-3m", "cell": {"a": 5.147, "c": 24.315}, "sites": [["Y", "3a", 0, 0, 0], ["Y", "6c", 0, 0, 0.142], ["Fe", "3b", 0, 0, 0.5], ["Fe", "6c", 0, 0, 0.3326], ["Fe", "18h", 0.166, 0.834, 0.4143]]}}, "values": {"volume_Å3_per_atom": 14.63, "density_g_per_cm3": 7.28, "formation_energy_eV_per_atom": -0.087, "band_gap_eV": 0.0, "magnetic_order": "ferromagnetic", "net_spin_moment_μB_per_formula_unit": 5.13, "largest_atomic_spin_moment_μB": 2.1}, "notes_on_the_results": {"notes": ["Relaxed YFe₃: space group R-3m, 12 atoms in the primitive cell, 14.63 Å³ per atom, 7.28 g/cm³", "Neighbours: Y1 has 18 Fe (6 at 2.91 and 12 at 3.18 Å) and 2 Y at 3.40 Å. Y2 has 12 Fe (6 at 2.91, 3 at 2.97 and 3 at 3.03 Å) and 4 Y (3 at 3.14 and 1 at 3.40 Å). Fe1 has 6 Fe at 2.51 Å and 6 Y at 2.97 Å [icosahedron]. Fe2 has 9 Fe (3 at 2.42, 3 at 2.44 and 3 at 2.91 Å) and 3 Y at 2.91 Å. Fe3 has 7 Fe at 2.42 to 2.52 Å and 5 Y (2 at 2.91, 1 at 3.03 and 2 at 3.18 Å) [icosahedron].", "Formation energy: −0.087 eV per atom, from hcp Y (space group P6_3/mmc) and ferromagnetic bcc Fe (space group Im-3m).", "Magnetism: ferromagnetic, with a net moment of 5.13 μB per formula unit (μ₀M = 1.021 T). The moments within atomic spheres, whose radii are about 0.4 of each atom's shortest bond and so grow with it, are Y1 −0.19, Y2 −0.25, Fe1 1.77, Fe2 2.10, Fe3 1.84 μB. The opposed moments on Y are too small to count in the order's name, and over 0.5 μB they would make it ferrimagnetic.", "This is the lowest state found from 19 collinear starts. On the structure relaxed from parallel spins, rougher runs with fewer k-points give the states these energies in meV per Fe, by the share of pairs that are opposed: parallel, 0; none of Fe2–Fe3 at 2.42 Å, all at 2.44 Å and none of Fe1–Fe3 at 2.51 Å, +46; all of Fe2–Fe3 at 2.42 Å, none at 2.44 Å and none of Fe1–Fe3 at 2.51 Å, +58. With each relaxed and with the full k-points, the best other state lies 42 meV per Fe higher. The list leaves out further states, from +73 up.", "Band gap (rev-vdW-DF2): none, so it is a metal. The density of states at the Fermi level, averaged over about 0.1 eV, is 0.95 per eV per atom. Its spin polarisation is 10%, in favour of the majority spin."]}, "run_times": {"this_calculation": ["VASP, rev-vdW-DF2 single point, 16 runs (12 atoms): from 1.9 min (36 k-points, spin-polarised, light settings) to 14 min (108 k-points, spin-polarised, light settings) on 16 vCPUs, summing to 95 min.", "VASP, rev-vdW-DF2 single point, 7 runs (24 atoms, spin-polarised): from 7.9 min to 1.8 h (both of those: 98 k-points, light settings) on 32 vCPUs, summing to 3.7 h.", "The learned potential PET-OMat, finite-difference Hessian to precondition DFT's relaxation, 5 runs: from 9 s to 13 s (both of those: 12 atoms) on 4 vCPUs, summing to 55 s.", "VASP, rev-vdW-DF2 relaxation, 3 runs (12 atoms, spin-polarised): from 23 min (108 k-points, 5 steps) to 34 min (256 k-points, 5 steps) on 16 vCPUs, summing to 90 min.", "VASP, rev-vdW-DF2 relaxation, 2 runs (24 atoms, spin-polarised): 66 min (128 k-points, 3 steps) and 88 min (100 k-points, 6 steps) on 32 vCPUs.", "VASP, rev-vdW-DF2 single point with band energies (12 atoms, 256 k-points, bands at 88 k-points, spin-polarised): 17 min on 16 vCPUs (Intel Xeon).", "Together these used 254 vCPU-hours."]}}